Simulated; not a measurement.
{"formula": "Mg2HfFe9", "space_group": "R-3m", "property": "relaxed structure and formation energy", "method": {"name": "r²SCAN", "program": "dft", "known_error": "On magnetic metals in our tests, it missed measured formation enthalpies by 0.08 eV per atom and volumes by 2% on average. Its competing phases and elements may have used any of our builds. Put on one zero, their energies agreed within 0.13 meV per atom in nine of ten, but about one magnetic run in fifty ended in another state."}, "notes": ["A learned potential took the relaxation's first steps, and DFT finished it. No distortion of lower symmetry was looked for, except any that an order of spins or orbitals brings, so the crystal may be unstable against one.", "The values with spin–orbit coupling rest on a further run, with no atom moved and the spins started along c. All the others leave it out.", "The hull is built from a list of measured and predicted phases of these elements, in the same method. Most of those were relaxed by a learned potential and then loosely by DFT, which in a few left the potential's cell as it was.", "In our tests the cohesive energies of 22 transition metals missed by 0.4 eV per atom on average, and a compound carries its elements' errors in proportion.", "The states at the Fermi level are averaged over about 0.1 eV.", "A label such as Fe1 counts that element's sites, in the structure's order.", "Our list of phases has no other structure of this formula, so none was compared.", "r²SCAN puts the magnetic metals Cr, Fe and Co too low in energy beside many of their compounds, so one that has been made can seem unstable, most of all where that element is among its competing phases. In our tests, the formation energies of CoSb, Co₂P, Zr₂Co, HfCo₂, FeGe, FeSi and Cr₃Si lay about 0.1 to 0.2 eV per atom above measured ones, but those of Pt's alloys with Cr or Fe (CrPt₃, FePt, FePt₃ and Fe₃Pt) lay about as far below.", "r²SCAN can give a metal moments that are too large, or that the real one lacks, and can choose the wrong order."], "structure": {"cell": {"a": 4.93, "c": 23.925}, "sites": [["Mg", "6c", 0, 0, 0.1434], ["Hf", "3a", 0, 0, 0], ["Fe", "3b", 0, 0, 0.5], ["Fe", "6c", 0, 0, 0.3331], ["Fe", "18h", 0.1669, 0.8331, 0.25]], "relaxed_in": "r²SCAN", "before_relaxation": {"source": "a calculated one from the Alexandria database", "space_group": "R-3m", "cell": {"a": 4.848, "c": 23.57}, "sites": [["Mg", "6c", 0, 0, 0.143], ["Hf", "3a", 0, 0, 0], ["Fe", "3b", 0, 0, 0.5], ["Fe", "6c", 0, 0, 0.3343], ["Fe", "18h", 0.1648, 0.8352, 0.2492]]}}, "values": {"formation_energy_eV_per_atom": 0.077, "energy_above_hull_meV_per_atom": 143, "cohesive_energy_eV_per_atom": 4.24, "band_gap_eV": 0.0, "states_at_fermi_level_per_eV_per_atom": 0.63, "unenhanced_sommerfeld_coefficient_mJ_per_K2_per_mol_of_atoms": 1.49, "density_g_per_cm3": 7.22, "volume_Å3_per_atom": 13.99, "magnetic_order": "ferromagnetic", "kind_of_order_is_decided_in_this_method": true, "net_moment_μB_per_formula_unit": 21.31, "formation_energy_with_spin_orbit_eV_per_atom": 0.077, "band_gap_with_spin_orbit_eV": 0.0, "states_at_fermi_level_with_spin_orbit_per_eV_per_atom": 0.63, "dimensions_of_bonding": 3, "is_polar": false, "nearest_neighbours_Å": {"Fe–Fe": 2.45, "Hf–Fe": 2.85, "Mg–Fe": 2.85}, "neighbours": {"Mg": "12 Fe (6 at 2.85, 3 at 2.90 and 3 at 2.92 Å), 3 Mg at 3.06 Å and 1 Hf at 3.43 Å", "Hf": "18 Fe (6 at 2.85 and 12 at 3.17 Å) and 2 Mg at 3.43 Å", "Fe1": "6 Fe at 2.45 Å and 6 Mg at 2.90 Å [icosahedron]", "Fe2": "9 Fe (6 at 2.45 and 3 at 2.85 Å) and 3 Hf at 2.85 Å", "Fe3": "7 Fe (3 at 2.45, 2 at 2.46 and 2 at 2.47 Å), 3 Mg (2 at 2.85 and 1 at 2.92 Å) and 2 Hf at 3.17 Å [icosahedron]"}, "lowest_mixture_of_other_formulas": [{"formula": "HfFe5", "space_group": "F-43m", "share_of_atoms": 0.5, "formation_energy_eV_per_atom": -0.133, "structure_is_by_analogy": true}, {"formula": "Fe", "share_of_atoms": 0.333}, {"formula": "Mg", "share_of_atoms": 0.167}], "energy_above_that_mixture_meV_per_atom": 143}, "notes_on_the_results": {"notes": ["The formation energy is relative to hcp Mg, hcp Hf and ferromagnetic bcc Fe."]}, "run_times": {"relaxation_and_ground_state": ["The learned potential PET-OMat, first guess at the structure, which DFT may not use (12 atoms): 8 s on 4 vCPUs (Intel Xeon).", "r²SCAN single point, 2 runs (12 atoms, spin-polarised): 28 s (64 k-points) and 51 s (256 k-points, light settings) on 4 vCPUs (Intel Xeon).", "r²SCAN relaxation, 3 runs (spin-polarised): from 31 s (12 atoms, 256 k-points, 6 steps) to 74 s (24 atoms, 128 k-points, 5 steps) on 16 vCPUs (Intel Xeon), summing to 2.3 min.", "r²SCAN single point, 8 runs (12 atoms, 256 k-points, light settings): from 13 s to 54 s (spin-polarised) on 4 vCPUs (Intel Xeon), summing to 4.4 min.", "r²SCAN single point, 10 runs (spin-polarised): from 14 s (24 atoms, 128 k-points, light settings) to 88 s (24 atoms, 392 k-points) on 16 vCPUs, summing to 5.5 min.", "r²SCAN single point with band energies (12 atoms, 784 k-points, bands at 150 k-points, spin-polarised): 49 s on 16 vCPUs (Intel Xeon).", "r²SCAN single point with density of states (12 atoms, 108 k-points, 864-point k-mesh for the density of states, spin-polarised): 19 s on 16 vCPUs (Intel Xeon).", "r²SCAN+SOC single point with density of states (12 atoms, 108 k-points, 864-point k-mesh for the density of states): 25 s on 16 vCPUs (AMD EPYC).", "Together these used 2.9 vCPU-hours."]}}